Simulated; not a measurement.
{"formula": "Rb2MnV2O7", "space_group": "P4_2/mnm", "property": "magnetic ground state among collinear orders", "method": {"name": "r²SCAN+U (U = 1.7 eV on Mn and 1 eV on V)", "program": "dft", "known_error": "On oxides and halides with a U in our tests, it told rightly whether a magnet has a net moment or is an antiferromagnet in 158 of 184, missed measured ordered moments by 0.3 μB on average, and gave an order to 10 of 11 that really have none. Its competing phases and elements may have used any of our builds. Put on one zero, their energies agreed within 0.13 meV per atom in nine of ten, but about one magnetic run in fifty ended in another state."}, "notes": ["The moments are spins alone, and a site's is that within a sphere whose radius is about 0.4 of its atom's shortest bond.", "In our tests on oxides of divalent Mn or Ni, the gap in r²SCAN with a U was mostly too narrow, by up to 1.8 eV."], "caution": "Some of these results are doubtful; see the notes after them.", "values": {"magnetic_order": "antiferromagnetic", "kind_of_order_is_decided_in_this_method": true, "net_moment_μB_per_formula_unit": 0.0, "site_moments_μB": {"Mn": [4.03, -4.03]}, "list_of_orders": [{"order": "the ground state's order (spins opposed in all of the Mn–Mn pairs at 5.93 Å and all at 6.07 Å)", "energy_meV_per_magnetic_atom": -0.7}, {"order": "spins opposed in half of the Mn–Mn pairs at 5.93 Å and all at 6.07 Å", "energy_meV_per_magnetic_atom": -0.7}, {"order": "spins opposed in none of the Mn–Mn pairs at 5.93 Å and all at 6.07 Å", "energy_meV_per_magnetic_atom": -0.6}, {"order": "spins opposed in all of the Mn–Mn pairs at 5.93 Å and half at 6.07 Å", "energy_meV_per_magnetic_atom": -0.4}, {"order": "parallel spins", "energy_meV_per_magnetic_atom": 0}]}, "structure": {"cell": {"a": 8.587, "c": 11.852}, "sites": [["Rb", "4f", 0.1488, 0.1488, 0], ["Rb", "4g", 0.3204, 0.6796, 0], ["Mn", "4d", 0, 0.5, 0.25], ["V", "8j", 0.3606, 0.3606, 0.2149], ["O", "4e", 0, 0, 0.3375], ["O", "8j", 0.36, 0.36, 0.3539], ["O", "16k", 0.0869, 0.6833, 0.3386]], "relaxed_in": "r²SCAN+U (U = 1.7 eV on Mn and 1 eV on V)", "starting_structure": "a calculated one from the Materials Project"}, "ground_state": {"method": "r²SCAN+U", "program": "dft", "energy_above_hull_meV_per_atom": 0}, "notes_on_the_results": {"notes": ["By their coarse meshes of k-points, the list's energies can be several meV off.", "The lowest orders that were compared lie within 1 meV per magnetic atom of each other, so in this method the crystal would order only below about 10 K, if at all, unless other pairs of spins couple more strongly.", "Spins are opposed in all of the Mn–Mn pairs at 5.93 Å and in all at 6.07 Å. The spins form alternating (101) layers, 3.5 Å apart.", "This is the lowest state found from nine collinear starts. The list's distances and energies, per Mn, are from rougher runs with fewer k-points, on the structure relaxed from parallel spins. With the full k-points, and relaxed only where that promised a gain, this state lies 0.7 meV per Mn below parallel spins. Relaxing this order promised next to no gain, so its structure is the one to which the parallel start relaxed. The list leaves out further states, from −0.3 up."]}}